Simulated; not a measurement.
{"formula": "PrP5O14", "space_group": "P2_1/c", "property": "effective masses", "method": {"name": "r²SCAN without spin–orbit coupling or phonons, as the bare bands' conductivity masses, averaged over each edge's carriers at 300 K", "program": "Our DFT code and BoltzTraP2 26.3.1"}, "notes": ["A carrier's mass is the harmonic mean over directions.", "The distance to the next band is the least at one k-point, among the states within 0.1 eV of the edge.", "A density-of-states mass gives the effective density of states at 300 K, and can lie under the conductivity mass where a band isn't parabolic.", "Real 4f levels, which are left out, can lie within the gap, and then take the place of a band edge.", "The remaining notes are on the crystal's structure and ground state.", "Pr is calculated as trivalent, with its 4f electrons held in the core, so their moment and levels are left out. Its PAW file is pslibrary's, regenerated with an added f projector that was set by agreement with VASP.", "Pr's filled 4f level can really lie above the anions' bands, and narrow the gap greatly.", "The gap in r²SCAN is usually too narrow, unless a real 4f level lies inside it."], "caution": "Some of these results are doubtful; see the notes after them.", "values": {"electron_mass_mₑ": 0.59, "electron_masses_by_direction_mₑ": {"at 17° from c": 0.56, "at 17° from the normal to the bc plane": 0.6, "along b": 0.63}, "electron_density_of_states_mass_mₑ": 0.58, "effective_density_of_conduction_states_at_300_K_per_cm3": 1.1e+19, "conduction_bottom_at": "Γ", "distance_to_the_next_conduction_band_eV": 0.3, "hole_mass_mₑ": 25, "hole_masses_by_direction_mₑ": {"at 7° from c": 19, "along b": 24, "at 7° from the normal to the bc plane": 43}, "hole_density_of_states_mass_mₑ": 11, "effective_density_of_valence_states_at_300_K_per_cm3": 9e+20, "valence_top_at": "Γ", "distance_to_the_next_valence_band_eV": 0.0}, "structure": {"cell": {"a": 8.811, "b": 9.082, "c": 13.104, "beta": 90.66}, "sites": [["Pr", "4e", 0.2232, 0.1905, 0.0016], ["P", "4e", 0.0101, 0.5077, 0.7058], ["P", "4e", 0.1865, 0.747, 0.4998], ["P", "4e", 0.2527, 0.5479, 0.1643], ["P", "4e", 0.276, 0.552, 0.8372], ["P", "4e", 0.4921, 0.0026, 0.8241], ["O", "4e", 0.0338, 0.6854, 0.9925], ["O", "4e", 0.083, 0.1189, 0.8482], ["O", "4e", 0.087, 0.114, 0.1528], ["O", "4e", 0.088, 0.5673, 0.205], ["O", "4e", 0.1325, 0.5995, 0.7731], ["O", "4e", 0.2104, 0.5863, 0.4983], ["O", "4e", 0.2685, 0.0944, 0.3836], ["O", "4e", 0.2815, 0.0891, 0.6088], ["O", "4e", 0.2749, 0.6924, 0.1008], ["O", "4e", 0.2962, 0.6832, 0.9136], ["O", "4e", 0.3605, 0.5794, 0.2572], ["O", "4e", 0.4141, 0.5815, 0.7664], ["O", "4e", 0.4171, 0.115, 0.1275], ["O", "4e", 0.4236, 0.1223, 0.8842]], "relaxed_in": "r²SCAN", "starting_structure": "a calculated one from the Materials Project"}, "ground_state": {"method": "r²SCAN", "program": "our DFT code", "energy_above_hull_meV_per_atom": 0, "magnetic_order_without_4f_moments": "none"}, "notes_on_the_results": {"on_the_method": {"known_error": "We have no test on bands as narrow as its holes', whose masses depend strongly on the functional, and whose real carriers often hop as small polarons."}}, "run_times": {"this_property": ["Our DFT code, r²SCAN single point with band energies, 5 runs (80 atoms, 12 k-points): from 25 s (bands at 22 k-points) to 6.4 min (bands at 320 k-points) on 16 vCPUs (AMD EPYC), summing to 14 min.", "BoltzTraP2, band interpolation and Boltzmann transport (80 atoms, 19 bands, 258 irreducible k-points): 4 s on 4 vCPUs (Intel Xeon).", "Together these used 3.7 vCPU-hours."]}}